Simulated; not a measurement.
{"formula": "Cs2SnI6", "space_group": "Fm-3m", "property": "relaxed structure and ground state", "method": {"name": "r²SCAN+D3", "program": "dft", "in_general": "The crystal is relaxed with density functional theory in a plane-wave PAW code, using r²SCAN+D3, with spin. That is r²SCAN, a meta-GGA functional, with the D3(BJ) correction for dispersion forces. DFT starts from a learned potential's guess (PET-MAD or PET-OMat) where that lies near the starting structure, and from the starting structure too where the guess goes far. A few collinear magnetic orders are tried wherever a moment survives, and the relaxation keeps the starting symmetry unless such an order lowers it. All this is at 0 K, for perfectly ordered crystals, without zero-point energy, spin–orbit coupling or a Hubbard U. D3 adds an attraction between pairs of atoms, whose strength goes by their elements and their numbers of neighbours. It is used with Becke–Johnson damping and without its three-body term. D4 has one, but its pair terms differ too, since they depend on charges and have other fitted numbers. In the binding between layers, chains or molecules, that difference outweighed the triples in about half of 38 crystals that we compared. For some elements the pairs' strength can change abruptly with the number of neighbours, which put steps of up to 75 meV per atom in the energies of their measured crystals as we scaled the cells. Such steps turned up with Cr, Mn, Fe, Co, Ni, Ge, Mo, Tc, Ru, Pd, In, Sn, W, Re, Tl and Pb, though seldom with some of them.", "caveats": ["Spin–orbit coupling, which is left out, may narrow or close this gap. In our tests on 207 iodides, pooled over methods from PBE and r²SCAN to hybrids and G₀W₀, it took 0.2 eV off the gap in the median, and up to 0.5."]}, "notes": ["The dispersion term of r²SCAN+D3 can change abruptly with an atom's number of neighbours. As we scaled measured crystals' cells, this put steps of up to 6 meV per atom in the energies of some with Sn. We didn't check this crystal or its elements' references for such a step. One could make its cell and energy wrong."], "structure": {"cell": {"a": 11.679}, "sites": [["Cs", "8c", 0.25, 0.25, 0.25], ["Sn", "4a", 0, 0, 0], ["I", "24e", 0.2463, 0, 0]], "relaxed_in": "r²SCAN+D3", "starting_structure": "a measured one from the Crystallography Open Database", "before_relaxation": {"space_group": "Fm-3m", "cell": {"a": 11.628}, "sites": [["Cs", "8c", 0.25, 0.25, 0.25], ["Sn", "4a", 0, 0, 0], ["I", "24e", 0.2454, 0, 0]]}}, "values": {"volume_Å3_per_atom": 44.25, "density_g_per_cm3": 4.78, "formation_energy_eV_per_atom": -1.08, "band_gap_eV": 0.34, "least_direct_gap_eV": 0.34, "magnetic_order": "none"}, "measured": ["Measured at an unlisted temperature: a = 11.628 Å (Stoumpos et al., Inorganic Chemistry, 2013; COD 4335642). The relaxed volume is 1.3% larger. In the measured cell, the relaxed fractional coordinates put every atom within 0.01 Å of its measured place."], "notes_on_the_results": {"notes": ["Relaxed Cs₂SnI₆: space group Fm-3m, 9 atoms in the primitive cell, 44.25 Å³ per atom, 4.78 g/cm³", "Neighbours: Cs has 12 I at 4.13 Å [CsI₁₂ cuboctahedron]. Sn has 6 I at 2.88 Å [SnI₆ octahedron]. I has 1 Sn at 2.88 Å and 4 Cs at 4.13 Å.", "Formation energy: −1.080 eV per atom, from bcc Cs (space group Im-3m), grey Sn (space group Fd-3m) and solid I₂ (space group Cmce).", "Magnetism: no moments survive from a start with parallel spins.", "Band gap (r²SCAN+D3): 0.34 eV, direct, at Γ. Spin–orbit coupling, which is left out, may narrow or close this gap. In our tests on 207 iodides, pooled over methods from PBE and r²SCAN to hybrids and G₀W₀, it took 0.2 eV off the gap in the median, and up to 0.5."]}, "run_times": {"this_calculation": ["r²SCAN+D3 single point, 3 runs (9 atoms, 3×3×3 k-mesh): from 6 s (light settings) to 9 s (spin-polarised) on 4 vCPUs (Intel Xeon), summing to 23 s.", "r²SCAN+D3 relaxation, 2 runs (9 atoms): 11 s (5×5×5 k-mesh, 2 steps) and 16 s (4×4×4 k-mesh, 5 steps) on 4 vCPUs (Intel Xeon).", "r²SCAN+D3 single point with band energies, 2 runs (9 atoms, 4×4×4 k-mesh): 7 s (bands at 2 k-points) and 9 s (bands at 32 k-points) on 4 vCPUs.", "s-dftd3, D3 dispersion energies at several volumes (9 atoms): 1 s on 4 vCPUs (Intel Xeon).", "Together these used 4.5 vCPU-minutes."]}}